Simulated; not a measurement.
{"subject": "A step of wet etching: the Si–H bond of Si(SiH₃)F₂–H, attacked in water by water, with 3 further water molecules", "context": "The cluster is a free molecule that stands for one site of silicon, with no lattice to hold it. The etchant is met in rinses and every aqueous bath. Clusters and etchants are crossed systematically, so this needn't be a workable etch, and one step's rate isn't a film's etch rate.", "cluster_smiles": "F[Si:1](F)([SiH3])[H:2]", "etchant_smiles": "[OH2:3]", "numbered_atoms": "1 is the centre, 2 leaves it, and 3 or an atom like it attacks. Protons on N, O, S and halogens are free to move, so the names are of the starting forms.", "total_charge": 0, "method": {"search": "A learned potential (OrbMol-v2), with a correction for the solvent that we fitted to DFT, searched at random for the complexes, intermediates and saddles, with protons passing directly or by way of the other molecules. It kept only paths on which the named etchant breaks the named bond, though a water may bind the centre too, and which leave the cluster's other bonds whole. So an attack by another of the molecules, on another bond or on a capping group may be faster. Most of that search ran on a quicker network that we taught to copy the potential, which then refined the lowest. All structures are closed shells, so no path by way of radicals, or of the solid's own electrons and holes, was searched.", "structures_and_vibrations": "B3LYP-D4 in PySCF, in a C-PCM continuum of water with SMD's radii (but at least 2 Å for metals), then converged the lowest candidates, followed each saddle downhill to both its ends by relaxations in short steps, and gave the vibrations, by differences of its forces. Its basis is def2-SVP on H to F, and def2-TZVP on heavier atoms without the main groups' f functions, with diffuse functions on N, chalcogens and halogens. Every structure, vibration and energy here is from DFT or beyond. ", "energies": "Final energies are single points by PySCF, in the def2-TZVPD basis with density fitting, in SMD's continuum of water at 25 °C, with SMD18's radii for Br and I and at least 2 Å for each metal. Elements past Kr have def2's scalar-relativistic core potentials, and there is no other relativity, no spin–orbit coupling and no counterpoise correction. The second continuum is C-PCM, with 1.2 times the van der Waals radii (1.32 Å for H, and at least 2.4 Å for metals) and no surface tensions. The values in a vacuum are on the same structures. There most ions with two or more negative charges don't bind their last electrons, which only the basis holds in. CCSD(T) is a composite estimate of its basis limit in a vacuum, with ωB97M-V's solvation energy added: Hartree–Fock in quadruple zeta, MP2's correlation extrapolated from triple and quadruple zeta (both by PySCF), and Psi4's DLPNO-CCSD(T) less its local MP2 in triple zeta, with its normal cut-offs, but for a tight one on pairs and looser ones on triples. The bases are jun-cc-pV(n+d)Z for H, B to F and Al to Cl, cc-pwCVnZ for the d block, and aug-cc-pwCVnZ less its highest diffuse shell for the heavier p block, with core potentials from Cu on. The d block's outer cores and the heavier p block's d shells are correlated, and other cores are frozen. On 14 small reactions of ours, the local approximation was 0.014 eV (0.6% of their mean size) from canonical CCSD(T) on average, and at most 0.04 eV (3%), and bound every complex a little too weakly.", "charges_and_bond_orders": "Charges, Wiberg's bond orders (both in intrinsic atomic orbitals) and frontier levels are ωB97M-V's in SMD. Atoms are numbered by their lines in that point's own structure, and angles are in degrees.", "free_energies": "A free energy adds to each method's energy the zero-point and thermal terms of a rigid rotor and harmonic oscillator, with Grimme's free-rotor entropy for soft modes, at 1 mol/L. Each state is the lowest arrangement that was found for it, with no symmetry number or entropy of conformers, so values are for one bond. Changes of conformer and of hydrogen bonds, the moves of protons away from an intermediate's centre or within the reactants' and products' complexes, and a metal's uptake of water are all taken to be fast.", "barriers_and_rates": "The barrier is the largest rise in free energy along the path, from the separate reactants, their complex, or any intermediate that is reached before that rise's top. B3LYP-D4, with estimated thermal terms, judges which minima off the path are so reached. But where such a minimum seemed deep enough to raise the barrier, and its way in lay within about 30 kJ/mol of that top, ωB97M-V at 25 °C settles it for all methods. Every method's barrier is along the path that is lowest by ωB97M-V, which needn't be its own lowest. Rates are Eyring's, with no tunnelling or recrossing. The continuum is that of pure water at 25 °C at every temperature, which is a rough stand-in for a hot or concentrated bath, and its own entropy is counted in the energy. Bringing molecules together costs a gas's entropy here, so a barrier from the separate reactants probably grows too fast with temperature, by roughly 15 kJ/mol in 100 K, and these rates give no reliable activation energy."}, "known_errors": "These calculations missed their check against measurements, in every method. On 31 measured rates of molecules in water, ωB97M-V's barriers are 13 kJ/mol (17%) off on average, which is over a hundredfold in rate. It orders 49 of 53 clearly different pairs of molecules' rates rightly, but its differences are about as far off as the measured ones are large. Against 19 etch rates of Si, Ge and their compounds, each taken as one site's barrier, it's 27 kJ/mol (30%) off, and orders only 16 of 21 clear pairs rightly, so it doesn't predict selectivities. Its 22 activation energies are 30 kJ/mol (51%) too low on average. No molecule tested an oxidation, fluoride's attack on Si, or any bond of Si or Ge but Si–O, and nothing tested HfO₂, ZrO₂, a low-k film or any III–V compound but AlN. For Si–Si and Si–H bonds, ωB97M-V's barriers are 4 kJ/mol (5%) off on average against five etch rates of silicon, in baths with no oxidant. In our own tests, three new searches in place of the one, with an earlier and less thorough way of following them up, moved 102 barriers by 4 kJ/mol (6%) on average, 13 of them by over 10, and by at most 26. Converging and vibrating the structures again in a triple-zeta basis on every atom moved 21 smaller cases' barriers by 1.2 kJ/mol (1.4%) on average, and by at most 4. The forces leave out the grid's response. Adding it, on a finer grid, moved 34 structures' free energies by 0.3 kJ/mol on average (0.4% of a typical barrier), and by at most 3.", "separate_reactants": {"about": "The zero of every level is the cluster alone at 1 mol/L, and the etchant together with its waters at 13.8 mol/L, which is pure water's 55.3 shared among such clusters, each in the continuum.", "cluster": {"centre": "Si2", "centre's_charge": 1.35, "centre's_neighbours": [{"atoms": "Si2–H5", "group": "H, which leaves", "length_ang": 1.476, "bond_order": 0.89, "charge": -0.18}, {"atoms": "Si2–F1", "group": "F", "length_ang": 1.621, "bond_order": 0.63, "charge": -0.59, "hydrogen_bonds_accepted": 0, "angle_from_the_leaving_atom": 107}, {"atoms": "Si2–F3", "group": "F", "length_ang": 1.621, "bond_order": 0.63, "charge": -0.59, "hydrogen_bonds_accepted": 0, "angle_from_the_leaving_atom": 107}, {"atoms": "Si2–Si4", "group": "SiH₃", "length_ang": 2.346, "bond_order": 0.95, "charge": 0.35, "angle_from_the_leaving_atom": 119}], "highest_filled_eV": -10.514, "lowest_empty_eV": 1.002}, "etchant_with_its_waters": {"molecules": "4 H₂O", "highest_filled_eV": -11.552}}, "mechanism": "associative: the centre takes a new group, and the bond breaks afterwards", "lowest_path_found": [{"point": "the reactants' complex", "molecules": "Si₂H₄F₂ + 4 H₂O", "free_energy_at_25_C_kJ_per_mol": {"ωB97M-V": 17.8, "PBE0-D3(BJ)": 20.1, "r²SCAN-D4": 17.4, "LC-ωPBE-D3(BJ)": 19.6, "CCSD(T)": 23.0, "ωB97M-V in C-PCM": 19.1}, "energy_without_thermal_terms_by_ωB97M-V_kJ_per_mol": -25.9, "centre": "Si2", "centre's_charge": 1.32, "centre's_neighbours": [{"atoms": "Si2–H5", "group": "H, which leaves", "length_ang": 1.471, "bond_order": 0.88, "charge": -0.18}, {"atoms": "Si2–F1", "group": "F", "length_ang": 1.642, "bond_order": 0.59, "charge": -0.61, "hydrogen_bonds_accepted": 0, "angle_from_the_leaving_atom": 103}, {"atoms": "Si2–F3", "group": "F", "length_ang": 1.625, "bond_order": 0.62, "charge": -0.59, "hydrogen_bonds_accepted": 0, "angle_from_the_leaving_atom": 110}, {"atoms": "Si2–Si4", "group": "SiH₃", "length_ang": 2.341, "bond_order": 0.95, "charge": 0.35, "angle_from_the_leaving_atom": 122}]}, {"point": "saddle 1", "what": "Between the two ends of its descents, Si2–O9 forms, H15 moves from O7 to O8 and H20 moves from O9 to O7.", "unstable_mode_per_cm": "549i", "that_mode_mostly_changes": ["O7–H15", "O8–H15"], "free_energy_at_25_C_kJ_per_mol": {"ωB97M-V": 47.7, "PBE0-D3(BJ)": 41.7, "r²SCAN-D4": 34.0, "LC-ωPBE-D3(BJ)": 43.2, "CCSD(T)": 63.0, "ωB97M-V in C-PCM": 57.7}, "energy_without_thermal_terms_by_ωB97M-V_kJ_per_mol": 2.2, "centre": "Si2", "centre's_charge": 1.33, "centre's_neighbours": [{"atoms": "Si2–H5", "group": "H, which leaves", "length_ang": 1.486, "bond_order": 0.85, "charge": -0.23}, {"atoms": "Si2–F1", "group": "F", "length_ang": 1.753, "bond_order": 0.45, "charge": -0.67, "hydrogen_bonds_accepted": 0, "angle_from_the_leaving_atom": 90}, {"atoms": "Si2–F3", "group": "F", "length_ang": 1.663, "bond_order": 0.57, "charge": -0.62, "hydrogen_bonds_accepted": 0, "angle_from_the_leaving_atom": 113}, {"atoms": "Si2–Si4", "group": "SiH₃", "length_ang": 2.359, "bond_order": 0.91, "charge": 0.28, "angle_from_the_leaving_atom": 128}, {"atoms": "Si2–O9", "group": "OH", "length_ang": 1.821, "bond_order": 0.5, "charge": -0.85, "hydrogen_bonds_accepted": 2, "angle_from_the_leaving_atom": 92}], "other_changing_bonds": [{"atoms": "O7–H15", "length_ang": 1.233, "bond_order": 0.4}, {"atoms": "O7–H20", "length_ang": 1.021, "bond_order": 0.67}, {"atoms": "O8–H15", "length_ang": 1.187, "bond_order": 0.44}, {"atoms": "O9–H20", "length_ang": 1.58, "bond_order": 0.17}]}, {"point": "intermediate 1", "what": "an adduct", "molecules": "Si₂H₅OF₂⁻ + H₃O⁺ + 2 H₂O", "free_energy_at_25_C_kJ_per_mol": {"ωB97M-V": 24.9, "PBE0-D3(BJ)": 22.0, "r²SCAN-D4": 17.9, "LC-ωPBE-D3(BJ)": 21.9, "CCSD(T)": 38.4, "ωB97M-V in C-PCM": 37.7}, "energy_without_thermal_terms_by_ωB97M-V_kJ_per_mol": -26.8, "centre": "Si2", "centre's_charge": 1.32, "centre's_neighbours": [{"atoms": "Si2–H5", "group": "H, which leaves", "length_ang": 1.484, "bond_order": 0.86, "charge": -0.22}, {"atoms": "Si2–F1", "group": "F", "length_ang": 1.753, "bond_order": 0.45, "charge": -0.67, "hydrogen_bonds_accepted": 0, "angle_from_the_leaving_atom": 91}, {"atoms": "Si2–F3", "group": "F", "length_ang": 1.774, "bond_order": 0.42, "charge": -0.64, "hydrogen_bonds_accepted": 1, "angle_from_the_leaving_atom": 89}, {"atoms": "Si2–Si4", "group": "SiH₃", "length_ang": 2.356, "bond_order": 0.91, "charge": 0.28, "angle_from_the_leaving_atom": 125}, {"atoms": "Si2–O8", "group": "OH", "length_ang": 1.715, "bond_order": 0.64, "charge": -0.85, "hydrogen_bonds_accepted": 1, "angle_from_the_leaving_atom": 118}]}, {"point": "saddle 2", "what": "Between the two ends of its descents, Si2–H5 breaks and H15 moves from O7 to H5.", "unstable_mode_per_cm": "681i", "that_mode_mostly_changes": ["O7–H15", "H5–H15"], "free_energy_at_25_C_kJ_per_mol": {"ωB97M-V": 64.4, "PBE0-D3(BJ)": 53.8, "r²SCAN-D4": 38.8, "LC-ωPBE-D3(BJ)": 64.8, "CCSD(T)": 74.6, "ωB97M-V in C-PCM": 70.1}, "energy_without_thermal_terms_by_ωB97M-V_kJ_per_mol": 25.4, "centre": "Si2", "centre's_charge": 1.5, "centre's_neighbours": [{"atoms": "Si2–H5", "group": "H, which leaves", "length_ang": 1.749, "bond_order": 0.34, "charge": -0.27}, {"atoms": "Si2–F1", "group": "F", "length_ang": 1.646, "bond_order": 0.57, "charge": -0.59, "hydrogen_bonds_accepted": 1, "angle_from_the_leaving_atom": 86}, {"atoms": "Si2–F3", "group": "F", "length_ang": 1.679, "bond_order": 0.53, "charge": -0.63, "hydrogen_bonds_accepted": 0, "angle_from_the_leaving_atom": 178}, {"atoms": "Si2–Si4", "group": "SiH₃", "length_ang": 2.337, "bond_order": 0.91, "charge": 0.33, "angle_from_the_leaving_atom": 80}, {"atoms": "Si2–O8", "group": "OH", "length_ang": 1.668, "bond_order": 0.72, "charge": -0.88, "hydrogen_bonds_accepted": 1, "angle_from_the_leaving_atom": 86}], "other_changing_bonds": [{"atoms": "H5–H15", "length_ang": 0.98, "bond_order": 0.42}, {"atoms": "O7–H15", "length_ang": 1.273, "bond_order": 0.39}]}, {"point": "the products' complex", "molecules": "Si₂H₄OF₂ + H₂ + 3 H₂O", "free_energy_at_25_C_kJ_per_mol": {"ωB97M-V": -81.0, "PBE0-D3(BJ)": -75.9, "r²SCAN-D4": -88.7, "LC-ωPBE-D3(BJ)": -78.5, "CCSD(T)": -79.8, "ωB97M-V in C-PCM": -84.4}, "energy_without_thermal_terms_by_ωB97M-V_kJ_per_mol": -96.7, "centre": "Si2", "centre's_charge": 1.63, "centre's_neighbours": [{"atoms": "Si2–H5", "group": "H₂, which leaves", "length_ang": 4.08, "bond_order": 0, "charge": 0.01}, {"atoms": "Si2–F1", "group": "F", "length_ang": 1.619, "bond_order": 0.62, "charge": -0.59, "hydrogen_bonds_accepted": 0}, {"atoms": "Si2–F3", "group": "F", "length_ang": 1.618, "bond_order": 0.62, "charge": -0.59, "hydrogen_bonds_accepted": 0}, {"atoms": "Si2–Si4", "group": "SiH₃", "length_ang": 2.332, "bond_order": 0.93, "charge": 0.33}, {"atoms": "Si2–O9", "group": "OH", "length_ang": 1.609, "bond_order": 0.83, "charge": -0.91, "hydrogen_bonds_accepted": 1}]}], "barrier": {"at_25_C_kJ_per_mol": {"ωB97M-V": 64.4, "PBE0-D3(BJ)": 53.8, "r²SCAN-D4": 38.8, "LC-ωPBE-D3(BJ)": 64.8, "CCSD(T)": 74.6, "ωB97M-V in C-PCM": 70.1}, "range_over_the_methods_kJ_per_mol": 35.8, "that_range_as_percent_of_ωB97M-V's_barrier": 56, "by_ωB97M-V_it_runs": "from the separate reactants to saddle 2", "its_parts_by_ωB97M-V_kJ_per_mol": {"energy_in_a_vacuum": 28.9, "the_continuum": -3.5, "zero_point_energy": -4.1, "thermal_enthalpy": -1.1, "minus_T_times_entropy": 44.1}, "the_same_rise_by_the_structures'_B3LYP-D4_kJ_per_mol": 68.6}, "rates": [{"celsius": 25, "barrier_by_ωB97M-V_kJ_per_mol": 64.4, "log10_of_the_rate_per_second_in_pure_water": {"ωB97M-V": 1.5, "PBE0-D3(BJ)": 3.4, "r²SCAN-D4": 6.0, "LC-ωPBE-D3(BJ)": 1.4, "CCSD(T)": -0.3, "ωB97M-V in C-PCM": 0.5}}, {"celsius": 80, "barrier_by_ωB97M-V_kJ_per_mol": 73.1, "log10_of_the_rate_per_second_in_pure_water": {"ωB97M-V": 2.1, "PBE0-D3(BJ)": 3.6, "r²SCAN-D4": 5.8, "LC-ωPBE-D3(BJ)": 2.0, "CCSD(T)": 0.5, "ωB97M-V in C-PCM": 1.2}}, {"celsius": 160, "barrier_by_ωB97M-V_kJ_per_mol": 85.7, "log10_of_the_rate_per_second_in_pure_water": {"ωB97M-V": 2.6, "PBE0-D3(BJ)": 3.9, "r²SCAN-D4": 5.7, "LC-ωPBE-D3(BJ)": 2.6, "CCSD(T)": 1.4, "ωB97M-V in C-PCM": 1.9}}], "another_path": {"mechanism": "associative: the centre takes a new group, and the bond breaks afterwards", "points": ["the reactants' complex", {"point": "saddle 3", "what": "Between the two ends of its descents, Si2–O9 forms.", "unstable_mode_per_cm": "56i", "that_mode_mostly_changes": ["Si2–O9"], "free_energy_at_25_C_kJ_per_mol": {"ωB97M-V": 18.8, "PBE0-D3(BJ)": 24.9, "r²SCAN-D4": 22.0, "LC-ωPBE-D3(BJ)": 20.8, "CCSD(T)": 24.9, "ωB97M-V in C-PCM": 20.3}, "energy_without_thermal_terms_by_ωB97M-V_kJ_per_mol": -21.9, "centre": "Si2", "centre's_charge": 1.3, "centre's_neighbours": [{"atoms": "Si2–H5", "group": "H, which leaves", "length_ang": 1.469, "bond_order": 0.88, "charge": -0.18}, {"atoms": "Si2–F1", "group": "F", "length_ang": 1.652, "bond_order": 0.57, "charge": -0.61, "hydrogen_bonds_accepted": 0, "angle_from_the_leaving_atom": 102}, {"atoms": "Si2–F3", "group": "F", "length_ang": 1.629, "bond_order": 0.62, "charge": -0.59, "hydrogen_bonds_accepted": 0, "angle_from_the_leaving_atom": 110}, {"atoms": "Si2–Si4", "group": "SiH₃", "length_ang": 2.338, "bond_order": 0.95, "charge": 0.35, "angle_from_the_leaving_atom": 124}, {"atoms": "Si2–O9", "group": "OH₂", "length_ang": 2.523, "bond_order": 0.14, "charge": -0.78, "hydrogen_bonds_accepted": 0, "angle_from_the_leaving_atom": 78}]}, {"point": "intermediate 2", "what": "an adduct", "molecules": "Si₂H₆OF₂ + 3 H₂O", "free_energy_at_25_C_kJ_per_mol": {"ωB97M-V": 15.9, "PBE0-D3(BJ)": 16.9, "r²SCAN-D4": 15.3, "LC-ωPBE-D3(BJ)": 15.5, "CCSD(T)": 23.2, "ωB97M-V in C-PCM": 20.3}, "energy_without_thermal_terms_by_ωB97M-V_kJ_per_mol": -31.8, "centre": "Si2", "centre's_charge": 1.32, "centre's_neighbours": [{"atoms": "Si2–H5", "group": "H, which leaves", "length_ang": 1.475, "bond_order": 0.87, "charge": -0.2}, {"atoms": "Si2–F1", "group": "F", "length_ang": 1.642, "bond_order": 0.59, "charge": -0.6, "hydrogen_bonds_accepted": 0, "angle_from_the_leaving_atom": 117}, {"atoms": "Si2–F3", "group": "F", "length_ang": 1.692, "bond_order": 0.52, "charge": -0.64, "hydrogen_bonds_accepted": 0, "angle_from_the_leaving_atom": 95}, {"atoms": "Si2–Si4", "group": "SiH₃", "length_ang": 2.349, "bond_order": 0.93, "charge": 0.31, "angle_from_the_leaving_atom": 124}, {"atoms": "Si2–O6", "group": "OH₂", "length_ang": 2.048, "bond_order": 0.32, "charge": -0.74, "hydrogen_bonds_accepted": 0, "angle_from_the_leaving_atom": 82}]}, {"point": "saddle 4", "what": "Between the two ends of its descents, Si2–H5 breaks, H14 moves from O6 to H5, H15 moves from O8 to O9 and H20 moves from O9 to O6.", "unstable_mode_per_cm": "893i", "that_mode_mostly_changes": ["H5–H14", "O6–H14"], "free_energy_at_25_C_kJ_per_mol": {"ωB97M-V": 68.7, "PBE0-D3(BJ)": 57.9, "r²SCAN-D4": 43.5, "LC-ωPBE-D3(BJ)": 67.3, "CCSD(T)": 80.8, "ωB97M-V in C-PCM": 76.2}, "energy_without_thermal_terms_by_ωB97M-V_kJ_per_mol": 33.2, "centre": "Si2", "centre's_charge": 1.49, "centre's_neighbours": [{"atoms": "Si2–H5", "group": "H, which leaves", "length_ang": 1.698, "bond_order": 0.4, "charge": -0.29}, {"atoms": "Si2–F1", "group": "F", "length_ang": 1.692, "bond_order": 0.51, "charge": -0.64, "hydrogen_bonds_accepted": 0, "angle_from_the_leaving_atom": 176}, {"atoms": "Si2–F3", "group": "F", "length_ang": 1.646, "bond_order": 0.57, "charge": -0.61, "hydrogen_bonds_accepted": 0, "angle_from_the_leaving_atom": 86}, {"atoms": "Si2–Si4", "group": "SiH₃", "length_ang": 2.342, "bond_order": 0.9, "charge": 0.31, "angle_from_the_leaving_atom": 81}, {"atoms": "Si2–O8", "group": "OH", "length_ang": 1.663, "bond_order": 0.73, "charge": -0.9, "hydrogen_bonds_accepted": 1, "angle_from_the_leaving_atom": 88}], "other_changing_bonds": [{"atoms": "H5–H14", "length_ang": 1.029, "bond_order": 0.35}, {"atoms": "O6–H14", "length_ang": 1.196, "bond_order": 0.45}, {"atoms": "O6–H20", "length_ang": 1.024, "bond_order": 0.66}, {"atoms": "O9–H20", "length_ang": 1.565, "bond_order": 0.17}]}, "the products' complex"], "barrier_at_25_C_kJ_per_mol": {"ωB97M-V": 68.7, "PBE0-D3(BJ)": 57.9, "r²SCAN-D4": 43.5, "LC-ωPBE-D3(BJ)": 67.3, "CCSD(T)": 80.8, "ωB97M-V in C-PCM": 76.2}}, "net_reaction": {"about": "That bond's reaction with the neutral reagent, between separate molecules in the continuum with no explicit water, each at 1 mol/L but for water, which is pure. Against eight measured equilibria, ωB97M-V's net reactions are 28 kJ/mol (109%) too favourable for the four in which HF replaces a borate's OH, and 6 (47%) off on average for the rest.", "smiles": "F[SiH](F)[SiH3] + O >> O[Si](F)(F)[SiH3] + [H][H]", "free_energy_at_25_C_kJ_per_mol": {"ωB97M-V": -97.5, "PBE0-D3(BJ)": -89.7, "r²SCAN-D4": -102.9, "LC-ωPBE-D3(BJ)": -93.2, "CCSD(T)": -96.3, "ωB97M-V in C-PCM": -105.3}, "energy_without_thermal_terms_by_ωB97M-V_kJ_per_mol": -83.4}, "starts_in_the_search": 9288, "series": ["Si–H, with F or SiH₃ on the centre, in which what changes is the number of SiH₃ groups on the centre", "Si(SiH₃)–H, with H or F on the centre, in which what changes is the number of F groups on the centre", "Si(SiH₃)F₂–H with each etchant"], "structures_ang": {"the separate cluster": ["F 0.744 1.172 1.769", "Si -0.167 1.025 0.436", "F 0.447 2.118 -0.592", "Si 0.087 -1.126 -0.465", "H -1.520 1.492 0.795", "H -0.664 -1.192 -1.743", "H 1.530 -1.375 -0.700", "H -0.457 -2.113 0.500"], "the reactants' complex": ["F -1.031 2.983 1.869", "Si -0.672 1.449 1.409", "F 0.087 1.738 0.002", "Si -2.729 0.369 1.113", "H 0.299 1.023 2.429", "O 0.044 -0.926 0.685", "O 2.748 -0.495 0.287", "O -0.312 -1.341 -1.952", "O 2.240 -0.446 -2.422", "H -2.806 -0.795 2.031", "H -2.845 -0.092 -0.292", "H -3.850 1.298 1.415", "H -0.201 -1.704 1.210", "H 1.808 -0.646 0.548", "H 2.986 0.356 0.684", "H 2.507 -0.386 -1.471", "H -0.966 -0.716 -2.301", "H -0.168 -1.148 -0.263", "H 2.294 0.461 -2.757", "H 0.569 -0.980 -2.227"], "saddle 1": ["F -0.424 3.775 0.297", "Si -0.731 2.062 0.514", "F -2.126 2.214 -0.380", "Si 1.307 1.696 -0.615", "H -0.936 2.283 1.969", "O -1.060 -1.245 -1.563", "O 0.779 -1.404 1.500", "O 0.760 -2.744 -0.509", "O -1.026 0.274 0.692", "H 2.435 2.282 0.165", "H 1.662 0.276 -0.887", "H 1.290 2.402 -1.928", "H -1.928 -1.661 -1.681", "H -1.150 -0.652 -0.768", "H 0.822 -2.132 0.506", "H 0.452 -1.905 2.266", "H 0.049 -2.235 -1.037", "H 1.598 -2.646 -0.994", "H -1.837 0.068 1.184", "H 0.066 -0.711 1.269"], "intermediate 1": ["F 1.178 -1.587 2.447", "Si 1.422 -1.281 0.739", "F 1.704 -0.929 -0.977", "Si -0.748 -2.091 0.310", "H 2.656 -2.105 0.750", "O -2.254 1.796 0.714", "O 0.279 0.773 -2.471", "O 1.584 0.398 1.051", "O 0.128 2.052 -0.262", "H -1.142 -2.118 -1.126", "H -1.750 -1.237 1.017", "H -0.933 -3.472 0.843", "H -2.953 2.042 0.086", "H -2.417 0.858 0.914", "H 0.822 1.196 -3.155", "H 0.139 1.638 -1.204", "H 0.847 0.071 -2.074", "H 1.529 0.606 1.997", "H 0.729 1.432 0.297", "H -0.821 1.959 0.104"], "saddle 2": ["F -1.229 0.716 -1.048", "Si -0.071 -0.415 -1.350", "F -0.950 -1.126 -2.591", "Si 1.821 0.221 -2.565", "H 0.856 0.364 -0.088", "O -2.116 1.952 1.386", "O 0.222 0.828 2.023", "O -0.125 -1.729 -0.324", "O -0.391 -1.725 2.430", "H 1.952 1.699 -2.460", "H 3.008 -0.393 -1.911", "H 1.813 -0.159 -4.004", "H -2.143 2.922 1.379", "H -2.040 1.695 0.449", "H 0.574 0.574 0.827", "H -0.008 -0.092 2.349", "H -0.650 1.303 1.900", "H -0.547 -2.518 -0.703", "H -0.275 -1.853 1.459", "H 0.300 -2.265 2.844"], "the products' complex": ["F 2.648 -0.502 -2.159", "Si 1.415 -0.952 -1.212", "F 2.169 -1.751 -0.023", "Si -0.059 -2.341 -2.369", "H -0.395 -1.515 2.402", "O -2.024 0.725 -0.008", "O 1.398 1.797 1.384", "O -1.172 2.209 2.158", "O 0.681 0.349 -0.615", "H -0.690 -1.560 -3.461", "H 0.690 -3.491 -2.931", "H -1.094 -2.819 -1.421", "H -1.118 0.554 -0.346", "H -2.453 1.257 -0.696", "H 0.499 2.017 1.749", "H 1.794 2.646 1.133", "H -1.405 1.732 2.969", "H -0.343 -0.969 1.874", "H -1.578 1.684 1.424", "H 1.036 0.930 0.147"], "saddle 3": ["F 1.519 -2.265 0.951", "Si 1.361 -1.062 -0.170", "F 2.652 -1.405 -1.102", "Si 1.599 0.926 1.037", "H 0.126 -1.460 -0.861", "O -0.948 -1.061 2.197", "O -2.570 -0.102 0.162", "O -1.439 1.541 -1.712", "O 1.131 0.733 -1.928", "H 2.800 1.656 0.557", "H 0.399 1.775 0.844", "H 1.766 0.644 2.486", "H -0.325 -1.803 2.250", "H -0.763 -0.517 2.978", "H -2.976 -0.882 -0.244", "H -1.966 -0.461 0.850", "H -1.980 1.452 -2.511", "H -1.854 0.932 -1.050", "H 0.183 1.030 -1.939", "H 1.284 0.327 -2.795"], "intermediate 2": ["F -0.777 -1.796 2.382", "Si -0.439 -2.181 0.822", "F 0.106 -3.733 1.217", "Si 1.586 -1.354 -0.033", "H -1.566 -2.649 -0.006", "O -1.273 -0.349 0.443", "O 0.175 2.585 -1.281", "O -0.056 1.867 1.428", "O -1.405 0.497 -2.074", "H 2.692 -2.344 0.051", "H 1.406 -0.977 -1.462", "H 1.995 -0.130 0.708", "H -0.866 0.445 0.877", "H -1.373 -0.106 -0.526", "H 0.173 2.398 -0.315", "H 1.105 2.519 -1.547", "H -0.542 2.465 2.019", "H 0.777 1.670 1.888", "H -0.923 -0.090 -2.677", "H -0.795 1.262 -1.914"], "saddle 4": ["F -0.148 2.453 0.060", "Si 0.552 0.928 0.281", "F 1.708 1.223 -0.855", "Si 1.066 1.176 2.552", "H 1.348 -0.551 0.533", "O 1.689 -2.319 -0.772", "O -3.102 1.271 -0.876", "O -0.754 0.058 -0.268", "O -0.620 -2.116 -1.881", "H 0.590 2.425 3.210", "H 0.487 0.014 3.284", "H 2.545 1.103 2.710", "H 2.394 -2.108 -1.410", "H 1.530 -1.353 -0.085", "H -0.801 -1.324 -1.311", "H -3.433 1.839 -0.162", "H -3.029 1.864 -1.641", "H -1.578 0.574 -0.471", "H -1.255 -2.793 -1.600", "H 0.810 -2.365 -1.297"]}, "run_times": ["search by a learned potential (OrbMol-v2) plus a model of solvation, 2 runs (12 to 20 atoms): 287 to 1,304 s each on 16 vCPUs (AMD EPYC).", "convergence of saddles, with the descents to their ends, by B3LYP-D4 in C-PCM water, in PySCF, 4 runs (20 atoms): 315 to 509 s each on 8 vCPUs (AMD EPYC, Intel Xeon).", "relaxation of the lowest candidates by B3LYP-D4 in C-PCM water, in PySCF, 4 runs (20 atoms): 228 to 290 s each on 8 vCPUs (AMD EPYC).", "vibrations by B3LYP-D4 in C-PCM water, in PySCF, 8 runs (20 atoms): 302 to 435 s each on 16 vCPUs (AMD EPYC, Intel Xeon).", "search by a learned potential (OrbMol-v2) plus a model of solvation, 4 runs (2 to 9 atoms): 10 to 184 s each on 4 vCPUs (AMD EPYC).", "relaxation of the lowest candidates by B3LYP-D4 in C-PCM water, in PySCF, 5 runs (2 to 12 atoms): 12 to 133 s each on 4 vCPUs (AMD EPYC).", "vibrations by B3LYP-D4 in C-PCM water, in PySCF, 5 runs (2 to 12 atoms): 4 to 235 s each on 4 vCPUs (AMD EPYC, Intel Xeon).", "def2-TZVPD single points in PySCF, in four functionals in SMD water, and in ωB97M-V also in C-PCM and a vacuum, 13 runs (2 to 20 atoms): 5 to 429 s each on 4 vCPUs (AMD EPYC, Intel Xeon)."]}